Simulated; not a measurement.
{"formula": "InCr2F6", "space_group": "C2", "property": "lattice thermal conductivity", "of": {"temperature_K": 300}, "method": {"name": "the phonons' Boltzmann equation with three-phonon, four-phonon and isotope scattering but none by spins, and wave-like tunnelling between branches, on forces from r²SCAN+U", "program": "The DFT code, phono3py 4.13 and FourPhonon 1.3, with our own scripts for the force constants", "known_error": "In our test of r²SCAN near 300 K on 7 crystals with such strongly damped phonons, it was typically a factor of 1.4 from the measured value, and mostly too low. None of those was a metal or a magnet, or held hydrogen."}, "notes": ["The crystal is taken as perfectly ordered, and any mixing of its elements on one kind of site, as in a solid solution, would usually lower the conductivity, and greatly if their masses differ widely.", "The conductivity is a mean over directions, for the perfect lattice as it is at 0 K, whether or not that survives to this temperature.", "The force constants were fitted to the forces in 78 randomly displaced supercells, with Born charges found by perturbation theory with PBEsol+U, on the crystal as relaxed in that, with a U of 2.8 eV on Cr.", "The forces are those of the antiferromagnetic state that was calculated, at 0 K. Heat that the spins carry is left out, and so is their scattering of phonons. That scattering would lower the lattice's part, above all where the spins are disordered. In our test at 300 K, MnF₂, MnO and MnTe, and NiO and Fe₂O₃ with a U, came out at 0.7 to 1.4 times their measured conductivities, but Cr₂O₃ at 3.4 times.", "The strongest bonds set the cubic forces' share, which says little of a loosely held atom.", "The carriers' medians are weighted by the heat that each mode carries, and that of the free path needn't be the product of the other two. These medians follow whichever modes still carry the heat, so more scattering can raise them.", "The carriers' speed along a direction is only its part that way, and the figures that name no direction are of the mean.", "Branches are counted from the lowest at each wavevector.", "The phonons' mesh has 1,134 wavevectors, and a listed mode's share of the heat is that of all its equivalent wavevectors together. The modes nearest Γ also stand for the longer waves that the mesh misses, so their shares, and those of the lowest frequencies, depend on the mesh. The four-phonon rates are sampled at random, so the lifetime and share of a mode that is scattered mostly that way can be far off.", "Tunnelling between branches is in the conductivity, and is left out of the shares of the heat and of the medians.", "An element's sites are numbered in the order in which the structure lists them.", "The heat capacity and the diffusivity too are the vibrations' alone.", "Wavevectors q are in the reciprocal axes of the conventional cell. After ≡ comes the shortest equivalent one.", "The remaining notes are on the crystal's structure and ground state.", "In our tests on five chlorides and bromides, the gap in r²SCAN with a U was up to 1.5 eV too narrow. We have tested no fluoride, whose gap may be several eV too narrow.", "r²SCAN+U can choose the wrong magnetic order, or give one to a crystal that really has none."], "caution": "Some of these results are doubtful; see the notes after them.", "values": {"conductivity_W_per_m_K": 0.8, "conductivity_by_axis_W_per_m_K": {"a": 0.95, "b": 0.97, "c": 0.46}, "isotopically_pure_conductivity_W_per_m_K": 0.8, "conductivity_in_100_nm_grains_W_per_m_K": 0.76, "conductivity_by_axis_within_one_100_nm_grain_W_per_m_K": {"a": 0.91, "b": 0.93, "c": 0.44}, "frequency_below_which_heat_is_carried_in_100_nm_grains_cm-1": {"50%": 42, "90%": 262}, "percent_of_heat_by_the_lowest_three_branches_in_100_nm_grains": 59, "lattice_thermal_diffusivity_mm2_per_s": 0.37, "isochoric_heat_capacity_MJ_per_m3_K": 2.13, "heat_carriers": {"median_free_path_nm": 2.5, "median_speed_km_per_s": 1.5, "median_lifetime_ps": 2.1, "percent_of_heat_capacity_that_carries_half_the_heat": 2.9}, "heat_carriers_along_the_best_direction": {"median_speed_km_per_s": 1.3, "median_lifetime_ps": 1.9, "percent_of_heat_capacity_that_carries_half_the_heat": 1.7}, "heat_carriers_along_the_worst_direction": {"median_speed_km_per_s": 1.1, "median_lifetime_ps": 2.9, "percent_of_heat_capacity_that_carries_half_the_heat": 0.74}, "frequency_below_which_heat_is_carried_cm-1": {"50%": 41, "90%": 240}, "percent_of_heat_by_frequency_cm-1": {"0 to 50": 60, "50 to 100": 12, "100 to 150": 9, "150 to 200": 5, "200 to 250": 4, "250 to 300": 1, "300 to 350": 0, "350 to 400": 1, "400 to 450": 2, "450 to 500": 1, "over 500": 5}, "percent_of_heat_by_branch": {"1": 19, "2": 27, "3": 16, "4": 2, "5": 2, "6": 4, "7 to 27": 31}, "modes_that_carry_the_most_heat": [{"branch": 3, "at": "q = (0, 1/7, 0)", "equivalent_wavevectors": 2, "frequency_cm-1": 22, "speed_km_per_s": 4.0, "lifetime_ps": 11, "percent_of_heat": 2.5}, {"branch": 3, "at": "q = (1/9, 1/7, 0)", "equivalent_wavevectors": 4, "frequency_cm-1": 32, "speed_km_per_s": 3.5, "lifetime_ps": 4.3, "percent_of_heat": 1.6}, {"branch": 2, "at": "q = (0, 1/7, 1/9)", "equivalent_wavevectors": 4, "frequency_cm-1": 15, "speed_km_per_s": 1.6, "lifetime_ps": 17, "percent_of_heat": 1.4}, {"branch": 3, "at": "q = (1/9, 0, 0)", "equivalent_wavevectors": 2, "frequency_cm-1": 25, "speed_km_per_s": 3.7, "lifetime_ps": 5.2, "percent_of_heat": 1.4}, {"branch": 1, "at": "q = (1/9, 0, 0)", "equivalent_wavevectors": 2, "frequency_cm-1": 11, "speed_km_per_s": 2.1, "lifetime_ps": 16, "percent_of_heat": 1.3}, {"branch": 3, "at": "q = (0, 1/7, 1/9)", "equivalent_wavevectors": 4, "frequency_cm-1": 27, "speed_km_per_s": 3.4, "lifetime_ps": 3.8, "percent_of_heat": 1.3}, {"branch": 1, "at": "q = (0, 1/7, 1/9)", "equivalent_wavevectors": 4, "frequency_cm-1": 12, "speed_km_per_s": 1.9, "lifetime_ps": 10, "percent_of_heat": 1.1}, {"branch": 2, "at": "q = (1/9, 1/7, 0)", "equivalent_wavevectors": 4, "frequency_cm-1": 18, "speed_km_per_s": 2.1, "lifetime_ps": 8.1, "percent_of_heat": 1.1}], "heat_capacity_weighted_anharmonic_linewidth_percent_of_frequency": 6.6, "cubic_forces_at_classical_thermal_displacements_percent_of_harmonic": 21, "four_phonon_percent_of_heat_carrying_phonons_scattering": 27, "tunnelling_percent_of_conductivity": 35}, "structure": {"cell": {"a": 5.642, "b": 9.044, "c": 5.865, "beta": 91.29}, "sites": [["In", "2a", 0, 0, 0], ["Cr", "2b", 0, 0.3257, 0.5], ["Cr", "2b", 0, 0.662, 0.5], ["F", "4c", 0.1227, 0.49, 0.6835], ["F", "4c", 0.1374, 0.1841, 0.6997], ["F", "4c", 0.2029, 0.815, 0.6568]], "relaxed_in": "r²SCAN+U (U = 1 eV on Cr)", "starting_structure": "a calculated one from the Alexandria database"}, "ground_state": {"method": "r²SCAN+U", "program": "dft", "energy_above_hull_meV_per_atom": 87, "magnetic_order": "antiferromagnetic", "kind_of_order_is_decided_in_this_method": false}, "notes_on_the_results": {"notes": ["The conductivity would be 29% higher without four-phonon scattering, and unchanged in the relaxation-time approximation.", "Our own correction for the longest sound waves, which phono3py's mesh samples poorly, gives 6% of the conductivity.", "The grains' walls are taken to scatter every phonon. The conductivity in grains includes 0.28 W/(m K) of tunnelling, which was calculated again with the walls' scattering added to the modes' widths. The values by axis within one grain include tunnelling.", "Tunnelling isn't calculated again for the mean values without four-phonon scattering and with one isotope of each element, but is held at 0.28 W/(m K).", "By the fitted force constants, the lowest optical mode at Γ is 57 cm⁻¹, with 65% of its kinetic energy on In, 20% on F and 15% on Cr; and the lowest mode of the waves that double the cell, at the zone-boundary point q = (1, 0, 0) ≡ (0, 1, 0), is 26 cm⁻¹, with 67% of its kinetic energy on F (42% on F2 and 17% on F3) and 24% on Cr (19% on Cr1). Under 40 cm⁻¹ the fit can be off by tens of cm⁻¹, and can hide a weak instability. A mode can be low because its atoms are heavy, so these shares needn't show which atom is held most loosely.", "At 300 K its phonons are strongly damped. Heat then also shifts their frequencies, which is left out, and can change the value by a third or more.", "A separate calculation of its harmonic spectrum, by frozen waves, found no imaginary mode at its own wavevectors.", "The remaining notes are on the crystal's structure and ground state.", "The magnetic order is undecided, since the lowest states are too close to rank with confidence.", "The gap depends on the order: in r²SCAN+U and on the same k-points, another state, with a net moment of 7.0 μB per formula unit, has a gap that is 0.12 eV narrower."]}, "run_times": {"this_property": ["Drawing of randomly displaced supercells: 2 s on 4 vCPUs (Intel Xeon).", "r²SCAN+U single point, 82 runs (spin-polarised): from 14 s (54 atoms, 6 k-points) to 3.8 min (90 atoms, 9 k-points) on 16 vCPUs, summing to 77 min.", "PBEsol+U single point, 4 runs (18 atoms, spin-polarised): from 9 s to 23 s (both of those: 32 k-points) on 4 vCPUs, summing to 64 s.", "PBEsol+U search for the lowest filling of the orbitals, 2 runs (18 atoms, 12 k-points, spin-polarised, light settings): 14 to 29 s each on 4 vCPUs (Intel Xeon).", "PBEsol+U relaxation, 2 runs (18 atoms, spin-polarised): 13 s (32 k-points, 9 steps) and 19 s (147 k-points, 2 steps) on 16 vCPUs.", "PBEsol+U single point with band energies, 2 runs (18 atoms, 147 k-points, spin-polarised): 20 s (bands at 31 k-points) and 48 s (bands at 80 k-points) on 16 vCPUs.", "PBEsol+U DFPT permittivity and Born charges with their ground state (18 atoms, 60 k-points, further k-points of its own for the field's response, spin-polarised): 23 s on 16 vCPUs (AMD EPYC).", "phono3py and FourPhonon, phonon Boltzmann transport with three-phonon scattering and randomly sampled four-phonon processes, after a fit of force constants to given forces (9 atoms, 1,134 three-phonon q-points): 6.8 min on 16 vCPUs (AMD EPYC).", "Together these used 23 vCPU-hours."]}}